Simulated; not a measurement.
{"formula": "SrCoPuO5", "space_group": "C2/c", "property": "magnetic ground state among collinear orders", "method": {"name": "r²SCAN+U (U = 2.3 eV on Co and 1 eV on Pu)", "program": "dft", "known_error": "On oxides and halides with a U in our tests, it told rightly whether a magnet has a net moment or is an antiferromagnet in 158 of 184, missed measured ordered moments by 0.3 μB on average, and gave an order to 10 of 11 that really have none."}, "notes": ["The moments are spins alone, and a site's is that within a sphere whose radius is about 0.4 of its atom's shortest bond.", "A label such as O1 counts that element's sites, in the structure's order.", "The values with spin–orbit coupling rest on a further run, with no atom moved and the spins started along c. All the others leave it out. A small change in an actinide's spin doesn't show that the coupling matters little.", "The moments on plutonium are the spins alone, without the orbital moment, which opposes the spin and is usually as large or larger. The real moments on plutonium, and their order, may be quite different, or they may vanish.", "In our tests on oxides, the gap in r²SCAN with a U missed measured ones by 0.5 eV on average, and was about as often too wide as too narrow."], "caution": "Some of these results are doubtful; see the notes after them.", "structure": {"cell": {"a": 7.036, "b": 9.595, "c": 7.939, "beta": 114.72}, "sites": [["Sr", "4e", 0, 0.3283, 0.25], ["Co", "4e", 0, 0.6882, 0.25], ["Pu", "4a", 0, 0, 0], ["O", "4e", 0, 0.0738, 0.25], ["O", "8f", 0.0992, 0.2005, 0.5996], ["O", "8f", 0.1965, 0.4497, 0.9095]], "relaxed_in": "r²SCAN+U (U = 2.3 eV on Co and 1 eV on Pu)", "starting_structure": "a calculated one from the Alexandria database"}, "values": {"magnetic_order": "ferromagnetic", "kind_of_order_is_decided_in_this_method": true, "net_moment_μB_per_formula_unit": 5.0, "magnetisation_T": 0.48, "site_moments_μB": {"Co": 2.41, "Pu": 2.22, "O1": -0.06, "O2": -0.06, "O3": -0.09}, "with_spin_orbit": {"sizes_of_spin_moments_μB": {"Co": 2.41, "Pu": 2.01}, "net_spin_moment_μB_per_formula_unit": 4.87}, "without_it_on_the_same_k_points": {"sizes_of_spin_moments_μB": {"Co": 2.41, "Pu": 2.22}, "net_spin_moment_μB_per_formula_unit": 5.0}, "list_of_orders": [{"order": "parallel spins", "energy_meV_per_magnetic_atom": 0}, {"order": "spins opposed in all of the Co–Pu pairs at 3.59 Å, none at 3.71 Å, none of the Pu–Pu pairs at 3.97 Å and all of the Co–Co pairs at 4.23 Å", "energy_meV_per_magnetic_atom": 6.8}, {"order": "spins opposed in half of the Co–Pu pairs at 3.59 Å, none at 3.71 Å, all of the Pu–Pu pairs at 3.97 Å and half of the Co–Co pairs at 4.23 Å", "energy_meV_per_magnetic_atom": 11.0}, {"order": "Co opposed to Pu (spins opposed in all of the Co–Pu pairs at 3.59 Å, all at 3.71 Å, none of the Pu–Pu pairs at 3.97 Å and none of the Co–Co pairs at 4.23 Å)", "energy_meV_per_magnetic_atom": 47}]}, "ground_state": {"method": "r²SCAN+U", "program": "dft", "energy_above_hull_meV_per_atom": 135}, "notes_on_the_results": {"notes": ["By their coarse meshes of k-points, the list's energies can be several meV off.", "The pairs that O bridges at over 140° are Pu–O–Pu at 3.97 Å (141°).", "This is the lowest state found from 11 collinear starts. The list's distances and energies, per Co or Pu atom, are from rougher runs with fewer k-points, on the structure relaxed from parallel spins. With the two compared states relaxed and with the full k-points, the best other state lies 5.1 meV per Co or Pu atom higher. The list leaves out further states, from +21 up.", "The electrons with a U may settle in several states, and this is the lowest that a search found in this cell."]}}